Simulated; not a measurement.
{"step": "CF2C(O)O* → CFC(O)O* + F*", "face": "Ir(100)", "about": "Part of a network of reactions for the thermal atomic layer deposition of Ir on itself. The slab was cut from the crystal at rev-vdW-DF2's lattice (a = 3.859 Å), and is 7.7 Å thick, with its lowest 60% of atoms held. In rev-vdW-DF2 its surface energy is 22% above that of the lowest face that was tried, (111). In rev-vdW-DF2's tests of this slab with Cl, CO and an adatom, a finer k-mesh than the energies' moved an energy of adsorption by up to 0.009 eV (0.5%), a wider cell (where the site was the same) by 0.02 eV (0.9%), and more held layers by 0.06 eV (3.3%), where the percentages are of those energies' mean size. This face is as it was cut. A real clean Ir(100) takes on a denser, nearly hexagonal top layer, which many adsorbates undo, and which wasn't calculated.", "method": "Plane-wave PAW DFT in our DFT code. rev-vdW-DF2 made the structures and vibrations, from starts that learned potentials proposed, and r²SCAN+rVV10, optB88-vdW and RPBE are single points on those structures. optB88-vdW is close kin to rev-vdW-DF2, so their agreement shows little, and RPBE has no dispersion, so it binds large fragments too weakly. A star marks what is adsorbed. Each fragment is alone in its cell on a clean face, where a film that grows is crowded and rough. Energies are electronic, with no zero-point energy unless they say so. The slab is Ir80, with its lowest 48 atoms held, in a cell of 1.19 nm² by 25 Å, with a dipole correction. Its k-mesh is 2×2 shifted for structures and 3×3 shifted for energies, which are extrapolated from a Gaussian smearing of 0.2 eV. Each energy had a search for lower electronic states. rev-vdW-DF2's also tested for a magnet, and the other methods have spin only where it found one. Wavenumbers are with the slab held still, so by the reduced mass the stretch of a bond to one of its atoms is too low, by up to about half where that atom is much the lighter. Reactants and products are each at their lowest found, and apart, from runs that aren't among those timed here. Atoms count as bonded within 1.22 times the sum of their covalent radii plus 0.1 Å, and hollows of different stacking aren't told apart.", "search": "The learned potential PET-MAD began 18 scans and 40 guesses with the bonds half made, and refined the lowest, which it also tried at 24 other places. Another learned potential climbed from 32 copies of the lowest tops. DFT tried 4 of the lowest paths, and a lower one may exist. Moves between sites and conformers are taken to be faster than the step. One calculator jumped between all these structures, which is the likely cause of any warning on its trajectory's energy.", "known_errors": ["Against 15 barriers of small molecules on Ru, Rh, Ir and NiAl, derived from measurements (three are those of functionals that match molecular beams, one of them RPBE), the mean absolute error was 0.41 eV (46% of the mean size) in rev-vdW-DF2, 0.50 (55%) in r²SCAN+rVV10, 0.35 (39%) in optB88-vdW and 0.16 (18%) in RPBE. On average rev-vdW-DF2 put the 7 from the gas 0.56 eV (77%) too low, the 5 splittings on the surface 0.29 eV (31%) too low and the 3 recombinations 0.28 eV (22%) too high. In rev-vdW-DF2, 29 differences between them of over 0.2 eV (0.87 on average) were 58% off, and 86% had the right sign. So rev-vdW-DF2 missed our pass mark (0.2 eV and 25%, with differences under 50% off and 85% right in sign). RPBE met it. Trends between faces are barely tested. No measured case had a halogen, a precursor or a large ligand, or was on Mo or a silicide.", "A random 162 steps were searched again on PET-MAD alone, about three times as hard and from another seed. In rev-vdW-DF2 its top was over 0.1 eV lower (about 14% of a typical barrier) in 24, and that much higher in 11. Only 10 of the lower ones were converged saddles that lead to the products, and those were at most 0.5 eV lower.", "As a test of the program alone, VASP made r²SCAN+rVV10 single points on the same structures for 1099 steps of smaller fragments without spin. Its barriers differed from our DFT code's by a mean 0.004 eV (0.6% of their mean size), and by at most 0.03."], "outcome": "The top is a saddle that was converged on DFT's forces, with a negative curvature along its mode. DFT relaxations from its two sides gave the structures before and after it. Those could stop at 0.05 eV/Å, so either may be a shelf and no true minimum.", "top_above_the_reactants_eV": {"rev-vdW-DF2": 0.64, "r²SCAN+rVV10": 0.79, "optB88-vdW": 0.57, "RPBE": 0.36, "range": "0.43 eV, 73% of their mean size (0.22 eV without RPBE)"}, "reaction_energy_eV": {"rev-vdW-DF2": -0.58, "r²SCAN+rVV10": -0.64, "optB88-vdW": -0.62, "RPBE": -0.67, "range": "0.09 eV, 14% of their mean size (0.06 eV without RPBE)", "signs": "agree"}, "rates": {"about": "By transition-state theory, at kT/h over the highest in free energy of the top and the two sides, with no tunnelling, diffusion or count of equivalent paths. Where two fragments meet, a constant is per site, and is to be multiplied by both coverages. The adsorbate's atoms vibrate harmonically on a rigid slab, with imaginary modes and those under 50 cm⁻¹ raised to that, which understates the entropy of what is loosely bound.", "°C": [200, 300, 400], "forward": {"rev-vdW-DF2_zero_point_change_to_the_top_eV": -0.04, "rev-vdW-DF2_prefactor_over_the_top_at_300_°C_per_s": "3.5e+13", "log10_rate_constant_per_s": {"rev-vdW-DF2": [7.2, 8.3, 9.2], "r²SCAN+rVV10": [5.5, 7.0, 8.0], "optB88-vdW": [7.9, 9.0, 9.7], "RPBE": [10.1, 10.7, 11.2], "range": [4.6, 3.7, 3.2], "range_without_RPBE": [2.4, 2.0, 1.7]}}, "backward": {"rev-vdW-DF2_zero_point_change_to_the_top_eV": 0.0, "rev-vdW-DF2_prefactor_over_the_top_at_300_°C_per_s": "1.2e+13", "log10_rate_constant_per_s": {"rev-vdW-DF2": [0.1, 2.4, 4.0], "r²SCAN+rVV10": [-2.1, 0.6, 2.4], "optB88-vdW": [0.4, 2.7, 4.2], "RPBE": [2.2, 4.1, 5.4], "range": [4.3, 3.5, 3.0], "range_without_RPBE": [2.5, 2.1, 1.8]}}}, "in_rev-vdW-DF2": {"apart": {"CF2C(O)O*": "O to 1 Ir; O to 2 Ir; C to 1 Ir", "F*": "F to 2 Ir", "CFC(O)O*": "O to 2 Ir; C to 2 Ir"}, "along_the_path": {"before": {"eV_against_the_top_on_the_structures_mesh": -0.16, "parting_C4–F6_Å": 1.4, "bonded": "O to 1 Ir; C to 1 Ir"}, "top": {"eV_against_the_top_on_the_structures_mesh": 0.0, "parting_C4–F6_Å": 1.77, "bonded": "O to 1 Ir; C to 1 Ir; F to 1 Ir"}, "after": {"eV_against_the_top_on_the_structures_mesh": -0.32, "parting_C4–F6_Å": 2.88, "bonded": "O to 1 Ir; C to 1 Ir; F to 1 Ir"}}, "at_the_top": {"bonds_to_the_slab_Å": {"O3–Ir(s)": [2.0], "C4–Ir(s)": [1.98], "F6–Ir(s)": [2.14]}, "own_bonds_Å": {"O1–C2": 1.21, "C2–O3": 1.32, "C2–C4": 1.56, "C4–F5": 1.32, "C4–F6": 1.77}, "bader_charge_e": -0.85, "bader_charges_e": {"O1": -1.04, "C2": 1.64, "O3": -1.0, "C4": 0.71, "F5": -0.62, "F6": -0.54}, "work_function_eV": {"clean": 5.81, "with_it": 6.52}, "d_band_centre_of_the_bonded_atoms_when_clean_eV": -2.02, "largest_move_of_a_slab_atom_Å": 0.09, "wavenumbers_cm-1": "266i 54 93 106 117 212 266 312 321 336 447 524 698 740 907 1119 1153 1706", "structure_Å": "O1 0.00 0.00 3.98; C2 0.03 -0.19 2.79; O3 1.14 -0.19 2.07; C4 -1.30 -0.45 2.02; F5 -2.34 -0.28 2.81; F6 -1.21 -2.22 2.10; Ir(s) 1.29 -0.08 0.08; Ir(s) -1.46 -0.05 0.09; Ir(s) -1.45 -2.85 0.07"}}, "run_times": ["a search for a fragment's poses with the learned potential PET-MAD (86 atoms): 873 s on 16 vCPUs (AMD EPYC).", "a search for a step's saddles with the learned potential PET-MAD (86 atoms): 686 s on 16 vCPUs (Intel Xeon).", "rev-vdW-DF2 search for a saddle and its ends in our DFT code, with the learned potential PET-MAD choosing the steps, 2 runs (86 atoms): 598 to 873 s each on 16 vCPUs (AMD EPYC).", "rev-vdW-DF2 relaxation of a slab in our DFT code (80 atoms): 58 s on 16 vCPUs (Intel Xeon).", "rev-vdW-DF2 single point on a slab in our DFT code, with a search for lower electronic states, 3 runs (80 to 86 atoms): 29 to 641 s each on 16 vCPUs (AMD EPYC).", "r²SCAN+rVV10 single point on a slab in our DFT code, with a search for lower electronic states, 2 runs (80 to 86 atoms): 193 to 195 s each on 16 vCPUs (AMD EPYC).", "optB88-vdW single point on a slab in our DFT code, with a search for lower electronic states, 2 runs (80 to 86 atoms): 49 to 96 s each on 16 vCPUs (AMD EPYC, Intel Xeon).", "RPBE single point on a slab in our DFT code, with a search for lower electronic states, 2 runs (80 to 86 atoms): 56 to 82 s each on 16 vCPUs (AMD EPYC).", "searches for saddles and their ends with a learned potential, and not DFT (86 atoms): 20 s on one shared H100.", "rev-vdW-DF2 force constants of an adsorbate by finite differences in our DFT code (86 atoms): 731 s on 16 vCPUs (AMD EPYC)."]}